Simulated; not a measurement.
{"formula": "Mn4Nb2O9", "space_group": "Cc", "property": "effective masses", "method": {"name": "r²SCAN+U without spin–orbit coupling or phonons, as the bare bands' conductivity masses, averaged over each edge's carriers at 300 K", "program": "The DFT code and BoltzTraP2 26.3.1"}, "notes": ["A carrier's mass is the harmonic mean over directions.", "The distance to the next band is the least at one k-point, among the states within 0.1 eV of the edge.", "The moments are held in their order, which a real crystal may have lost at 300 K. Another order, even of nearly the same energy, can halve or double a heavy mass.", "Values are capped at 50 mₑ. A heavier mass is only rough, and the interpolation's noise can make it far too light.", "These masses can depend strongly on the U, and with the same U two codes differed by a quarter in one of our tests. Real carriers in such a crystal may hop as small polarons, which are left out.", "Coordinates of k are in the reciprocal axes of the conventional cell.", "The remaining notes are on the crystal's structure and ground state.", "In our tests on oxides of divalent Mn or Ni, the gap in r²SCAN with a U was mostly too narrow, by up to 1.8 eV.", "r²SCAN+U can choose the wrong magnetic order, or give one to a crystal that really has none."], "caution": "Some of these results are doubtful; see the notes after them.", "structure": {"cell": {"a": 9.953, "b": 5.321, "c": 13.235, "beta": 92.83}, "sites": [["Mn", "4a", 0, 0.0002, 0], ["Mn", "4a", 0.1691, 0.4868, 0.3365], ["Mn", "4a", 0.201, 0.5073, 0.5764], ["Mn", "4a", 0.3275, 0.0174, 0.67], ["Nb", "4a", 0.0407, 0.0185, 0.7337], ["Nb", "4a", 0.3788, 0.0084, 0.9125], ["O", "4a", 0.0568, 0.3703, 0.4692], ["O", "4a", 0.1252, 0.1445, 0.1174], ["O", "4a", 0.1711, 0.2958, 0.7067], ["O", "4a", 0.2386, 0.1169, 0.3162], ["O", "4a", 0.2967, 0.3154, 0.9425], ["O", "4a", 0.3447, 0.1897, 0.5266], ["O", "4a", 0.3983, 0.3564, 0.1518], ["O", "4a", 0.4667, 0.1923, 0.7771], ["O", "4a", 0.5022, 0.3026, 0.3607]], "relaxed_in": "r²SCAN+U (U = 1.7 eV on Mn)", "starting_structure": "a calculated one from the Materials Project"}, "values": {"electron_mass_mₑ": 9.2, "electron_masses_by_direction_mₑ": {"at 11° from a": 7.0, "along b": 8.0, "at 11° from the normal to the ab plane": 16}, "electron_density_of_states_mass_mₑ": 7.4, "effective_density_of_conduction_states_at_300_K_per_cm3": 5.1e+20, "conduction_bottom_at": "zone-boundary point k = (0, 0, 0.5)", "distance_to_the_next_conduction_band_of_its_spin_eV": 0.01, "hole_mass_mₑ": 11, "hole_masses_by_direction_mₑ": {"along a": 4.8, "along b": 16, "normal to the ab plane": "over 50"}, "hole_density_of_states_mass_mₑ": 9.8, "effective_density_of_valence_states_at_300_K_per_cm3": 7.8e+20, "valence_top_at": "zone-boundary point k = (0.5, 0.5, 0)", "distance_to_the_next_valence_band_of_its_spin_eV": 0.03}, "ground_state": {"method": "r²SCAN+U", "program": "dft", "energy_above_hull_meV_per_atom": 19, "magnetic_order": "antiferromagnetic"}, "notes_on_the_results": {"notes": ["Holes, whose edge lies at the zone-boundary point k = (0.5, 0.5, 0): 4.75 mₑ along a, 16.2 along b and 93 normal to the ab plane, with a harmonic mean of 10.6. Their density-of-states mass, with all bands and valleys, is 9.85 mₑ. At the edge's own wavevector, the next band of its spin lies 0.19 eV lower. Among the states within 0.1 eV of the edge, that vertical distance falls to about 0.03 eV.", "The remaining notes are on the crystal's structure and ground state.", "The crystal lies 19 meV per atom above another structure of this formula, a measured one (COD 2002395) in space group P-3c1."], "on_the_method": {"known_error": "We have no test on magnets or on bands as narrow as its electrons' and holes', whose masses depend strongly on the functional and the U, and whose real carriers often hop as small polarons."}}, "run_times": {"this_property": ["r²SCAN+U single point with band energies, 5 runs (30 atoms, 120 k-points, spin-polarised): from 2.0 min (bands at 54 k-points) to 5.6 min (bands at 320 k-points) on 16 vCPUs (AMD EPYC), summing to 18 min.", "BoltzTraP2, band interpolation and Boltzmann transport (30 atoms, 26 bands, 416 irreducible k-points): 12 s on 4 vCPUs (AMD EPYC).", "Together these used 4.7 vCPU-hours."]}}